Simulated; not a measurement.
{"formula": "CuCr4O12", "space_group": "C2", "property": "band gap", "method": {"name": "HSE06, without phonons or spin–orbit coupling", "program": "dft", "known_error": "In our tests on 44 magnetic insulators of 3d metals, HSE06 missed the measured gap, mostly an edge of absorption, by 0.7 eV on average, and was usually too wide."}, "notes": ["The least direct gap is taken within one spin.", "HSE06's band edges were sought on its k-mesh, at points where the ground state's bands lie at or near their edges, and where its own levels pointed to a narrower gap. So a place that symmetry doesn't fix is usually taken from those bands, and is only rough.", "HSE06 can hold up moments and open a false gap in a compound that is really a metal, as many with one d electron or a mixed valence are.", "Coordinates of k are in the reciprocal axes of the conventional cell.", "The remaining notes are on the crystal's structure and ground state.", "r²SCAN binds monovalent Cu in oxides too weakly against divalent Cu and the metal, by about 0.1 eV for each Cu atom in our test against measurement. So it makes Cu₂O unstable against CuO and Cu, though the real one is stable.", "r²SCAN+U can choose the wrong magnetic order, or give one to a crystal that really has none."], "caution": "The crystal's structure or ground state is in some doubt; see the notes after the results.", "structure": {"cell": {"a": 9.85, "b": 8.849, "c": 5.669, "beta": 109.25}, "sites": [["Cu", "2a", 0, 0.005, 0], ["Cr", "4c", 0.2045, 0.4965, 0.4932], ["Cr", "4c", 0.2064, 0.6859, 0.9839], ["O", "4c", 0.1223, 0.1754, 0.9444], ["O", "4c", 0.1248, 0.9945, 0.3775], ["O", "4c", 0.1346, 0.5806, 0.7042], ["O", "4c", 0.1425, 0.8563, 0.9466], ["O", "4c", 0.1493, 0.3288, 0.4512], ["O", "4c", 0.1516, 0.5915, 0.2114]], "relaxed_in": "r²SCAN+U (U = 1 eV on Cr)", "starting_structure": "a calculated one from the Alexandria database"}, "values": {"band_gap_eV": 1.47, "gap_type": "indirect", "valence_top_at": "near k = (0.36, 0, −0.51)", "conduction_bottom_at": "zone-boundary point k = (1, 0, 0)", "least_direct_gap_eV": 1.67, "least_direct_gap_at": "zone-boundary point k = (1, 0, 0)", "sizes_of_the_largest_moments_within_atomic_spheres_μB": {"Cu": 0.76, "Cr": 0.73, "O": 0.11}}, "ground_state": {"method": "r²SCAN+U", "program": "dft", "energy_above_hull_meV_per_atom": 93, "band_gap_eV": 0.0, "magnetic_order": "ferrimagnetic"}, "notes_on_the_results": {"notes": ["Both edges belong to the majority spin.", "The structure was relaxed as a metal's, since r²SCAN+U leaves it no gap.", "The remaining notes are on the crystal's structure and ground state.", "The crystal comes out as a metal with its U, which suits insulators: a U favours moments, and an order of charges or orbitals that would open a gap can be missed."]}, "run_times": {"this_property": ["HSE06 single point with band energies, 2 runs (17 atoms, 75 k-points, spin-polarised): 2.4 min (bands at 11 k-points) and 3.1 min (bands at 5 k-points) on 16 vCPUs (AMD EPYC)."]}}